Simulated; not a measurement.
{"formula": "YAl3Cl12", "space_group": "P3_112", "property": "surface energy and band edges", "of": {"face": "(2 -1 -1 2)", "termination": "half a plane of Cl, with 2 Cl at 0.66 Å, half a plane of Al2Cl4 at 1.30 Å, Cl (out of 3 Cl) at 1.54 Å, 2 Cl (out of 3 Cl) at 1.94 Å, half a plane of Al2Cl4 at 2.24 Å, Cl at 2.59 Å, Cl at 2.72 Å, Cl at 2.99 Å, YAlCl2 at 3.18 Å, AlCl at 3.36 Å, half a plane of Cl at 3.50 Å and Cl at 3.68 Å beneath it as cut"}, "method": {"name": "r²SCAN+rVV10 on a slab", "program": "dft"}, "notes": ["The cut isn't flat, but goes round some atoms.", "The cut breaks 0.6 Al–Cl (2.15 Å) and 0.6 Y–Cl (2.87 Å) bonds per nm², for the two new faces together.", "The slab is bare and stoichiometric. A learned potential (PET-OMat) chose its cut and starting positions, from which r²SCAN+rVV10 relaxed it, with its middle held.", "The remaining notes are on the crystal's structure and ground state.", "The gap of a halide in r²SCAN+rVV10 is typically 25 to 35% too narrow, by our tests."], "caution": "Some of these results are doubtful; see the notes after them.", "values": {"surface_energy_J_per_m2": null, "ionisation_energy_eV": null, "electron_affinity_eV": null}, "structure": {"cell": {"a": 10.339, "c": 15.325}, "sites": [["Y", "3a", 0.1692, 0.8308, "1/3"], ["Al", "3b", 0.9284, 0.0716, "5/6"], ["Al", "6c", 0.0301, 0.4428, 0.2654], ["Cl", "6c", 0.0094, 0.1754, 0.5144], ["Cl", "6c", 0.0206, 0.4781, 0.6088], ["Cl", "6c", 0.1581, 0.3391, 0.2845], ["Cl", "6c", 0.1613, 0.5035, 0.8042], ["Cl", "6c", 0.2799, 0.13, 0.3851], ["Cl", "6c", 0.5007, 0.1812, 0.8755]], "relaxed_in": "r²SCAN+rVV10", "starting_structure": "a calculated one from the Materials Project", "slab": {"atoms": 144, "thickness_A": 12.9, "surface_cell": {"a": 17.91, "b": 18.49, "gamma": 90.0}}}, "ground_state": {"method": "r²SCAN+rVV10", "program": "dft", "energy_above_hull_meV_per_atom": 39, "magnetic_order": "none"}, "notes_on_the_results": {"notes": ["More than 3.5 Å below the face, neighbouring atoms move 0.9 Å against each other as the slab relaxes, so it may no longer be a piece of this crystal. So its figures are unreliable, and none is given as a value."], "on_the_method": {"known_error": "None applies, since it gives no value."}}, "run_times": {"this_property": ["The learned potential PET-OMat, first guess at the structure, which DFT may not use (48 atoms): 16 s on 4 vCPUs (Intel Xeon).", "The learned potential PET-OMat, screening and relaxations of candidate slabs, 6 runs: from 8 s (at most 128 atoms) to 13 min (at most 200 atoms, 8 faces) on 16 vCPUs, summing to 28 min.", "r²SCAN+rVV10 single point, 13 runs: from 26 s (96 atoms, 2 k-points, cell with vacuum) to 8.4 min (144 atoms, 18 k-points, cell with vacuum) on 16 vCPUs (AMD EPYC), summing to 27 min.", "r²SCAN+rVV10 single point, 3 runs (48 atoms): from 34 s (24 k-points) to 78 s (16 k-points) on 4 vCPUs, summing to 3.0 min.", "r²SCAN+rVV10 single point, 3 runs: from 13 s (48 atoms, 10 k-points) to 2.8 min (96 atoms, 4 k-points, cell with vacuum) on 16 vCPUs, summing to 3.5 min.", "r²SCAN+rVV10 relaxation in a fixed cell, 2 runs (96 atoms, cell with vacuum): 7 s (4 k-points, 6 steps) and 11 s (2 k-points, 18 steps) on one H100 GPU.", "r²SCAN+rVV10 relaxation in a fixed cell, 4 runs (cell with vacuum): from 2.2 min (96 atoms, 2 k-points, 11 steps) to 8.0 min (144 atoms, 2 k-points, 22 steps) on 16 vCPUs (AMD EPYC), summing to 20 min.", "r²SCAN+rVV10 single point with band energies, 3 runs: from 8 s (48 atoms, 2×2×2 k-mesh, bands at 1 k-point) to 9.0 min (144 atoms, 4 k-points, bands at 14 k-points, cell with vacuum) on 16 vCPUs, summing to 13 min.", "HSE06 single point (48 atoms, 3 k-points): 32 s on 32 vCPUs (AMD EPYC).", "HSE06 single point, 2 runs (96 atoms, 2 k-points, cell with vacuum): 3.2 to 4.2 min each on 16 vCPUs (AMD EPYC).", "Together these used 27 vCPU-hours and 18 s of an H100.", "These runs were for 6 cuts of its faces together."]}}